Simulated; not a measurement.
{"formula": "Ac5Pu2S12", "space_group": "C2/m", "property": "Bader charges", "method": {"name": "r²SCAN+rVV10, with Bader's analysis of the density", "program": "our DFT code", "known_error": "In our tests on over 100 crystals, our DFT code's and VASP's mean charges of an element differed by 0.01 e in the median, and by about 0.3 e at most, in perchlorates, where our DFT code's match a calculation with all the electrons."}, "notes": ["Sites are numbered by element in the order of the structure's list, and are given only where an element's atoms differ by 0.05 e or more.", "A range is over the atoms of one site, which the magnetic order or its distortion makes unlike.", "A Bader charge is not an oxidation state: in a salt it's usually smaller, and in an alloy it also counts how the atoms share the space.", "Our own script averages the atoms' charges, and gives any maximum of the density on a bond between two like atoms of a non-metal or metalloid to those atoms.", "The values leave out spin–orbit coupling.", "The remaining notes are on the crystal's structure and ground state.", "A partly filled 5f shell has several states in r²SCAN, and a calculation can end in one that is up to 0.1 eV per atom above the lowest, with another gap and another ranking of the magnetic orders.", "r²SCAN puts the filled 5f levels of plutonium too high and the empty ones too low, so the real gap may be much wider than r²SCAN's.", "The ground state's band edges weren't searched for again with spin–orbit coupling, so its gap with that may be too wide. The ground state's two gaps alone don't show whether spin–orbit coupling has inverted the bands.", "With spin–orbit coupling a gap in r²SCAN+rVV10 is usually too narrow, unless the bands are inverted, so it needn't be nearer the real one than the gap without.", "r²SCAN+rVV10 can choose the wrong magnetic order, or give one to a crystal that really has none."], "caution": "The crystal's structure or ground state is in some doubt; see the notes after the results.", "structure": {"cell": {"a": 16.155, "b": 7.735, "c": 9.383, "beta": 107.44}, "sites": [["Ac", "2a", 0, 0, 0], ["Ac", "4i", 0.2985, 0, 0.139], ["Ac", "4i", 0.3093, 0, 0.6711], ["Pu", "4h", 0, 0.2498, 0.5], ["S", "4i", -0.0002, 0, 0.3125], ["S", "4i", 0.4978, 0, 0.3006], ["S", "8j", 0.1501, 0.2513, 0.0705], ["S", "8j", 0.1677, 0.2668, 0.5833]], "relaxed_in": "r²SCAN+rVV10", "starting_structure": "a calculated one from the Alexandria database"}, "values": {"mean_charges_e": {"Ac": 2.12, "Pu": 1.96, "S": -1.21}, "charges_of_unlike_sites_e": {"S1": -1.07, "S2": -1.11, "S3": -1.37, "S4": {"from": -1.22, "to": -1.11}}, "mean_basin_volumes_Å3": {"Ac": 25.4, "Pu": 17.9, "S": 33.0}}, "ground_state": {"method": "r²SCAN+rVV10", "program": "our DFT code", "energy_above_hull_meV_per_atom": 140, "magnetic_order": "ferrimagnetic"}, "notes_on_the_results": {"notes": ["The remaining notes are on the crystal's structure and ground state.", "The ground state's moments on plutonium are the spins alone, without the orbital moments that spin–orbit coupling brings. The real moments on plutonium, and their order, may be quite different, or they may vanish.", "In its magnetic order, a distortion shifts atoms by up to 0.06 Å, which is averaged out in the structure that is given."]}, "run_times": {"this_property": ["Our DFT code, r²SCAN+rVV10 single point with Bader charges (38 atoms, 36 k-points, spin-polarised): 12 min on 16 vCPUs (Intel Xeon)."]}}